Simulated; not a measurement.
{"formula": "InAlSb2", "space_group": "P-4m2", "property": "point defect", "of": {"defect": "interstitial H"}, "method": {"name": "DD-RSH-CAM supercell at one k-point, with the atoms held where r²SCAN+rVV10 left them after a search in PBEsol, and corrected for its size", "program": "Our DFT code for the hybrid's energies, with VASP 6.6.1 for the search and the defect's orbitals, our DFT code for the band gap and the permittivities, and pydefect 0.10.1 for the correction", "known_error": "Hydrogen's levels were 0.13 eV from measured ones on average in eight semiconductors. Those checks against measurement, and any on this hybrid's levels in the notes, took its energies from VASP, and weren't repeated with our DFT code's, which are used here."}, "notes": ["Charges from +1 to −1 were calculated, in a supercell of 48 atoms whose images lie 11.8 Å apart. There, at one mean-value k-point, away from Γ, VASP relaxed eleven defect structures with PBEsol, and then, with r²SCAN+rVV10, the best at each charge that the defect held. A relaxation stops, often at its first step in the second functional, once it is predicted to gain under 4 meV more in the first or 8 meV in the second, and that gain is counted. One that runs out of steps may have up to 50 meV left. The size correction (after Kumagai and Oba) uses a static permittivity of 13.5 to 13.8 by axis.", "Only its likeliest places were calculated, so a lower one may have been missed. Only the nearest neighbours are listed, so longer bonds may be left out.", "The remaining notes are on the crystal's structure and ground state.", "Without spin–orbit coupling, a narrow gap in r²SCAN+rVV10 of a compound of Sb, Te, Hg or Tl can be too wide as well as too narrow.", "With spin–orbit coupling a gap in r²SCAN+rVV10 is usually too narrow, so it needn't be nearer the real one than the gap without."], "structure": {"cell": {"a": 4.476, "c": 6.34}, "sites": [["In", "1a", 0, 0, 0], ["Al", "1c", 0.5, 0.5, 0.5], ["Sb", "2g", 0, 0.5, 0.2669]], "relaxed_in": "r²SCAN+rVV10", "starting_structure": "a calculated one from the Materials Project"}, "values": {"host_band_gap_eV": 1.34, "stable_charges": [1, -1], "transition_levels": [{"charges": "+1/-1", "above_valence_band_eV": 0.51, "below_conduction_band_eV": 0.83}]}, "ground_state": {"method": "r²SCAN+rVV10", "program": "our DFT code", "energy_above_hull_meV_per_atom": 8, "magnetic_order": "none"}, "notes_on_the_results": {"notes": ["VASP then ran DD-RSH-CAM on three of the defect's structures and on the perfect cell, with the atoms held. Those are the states that were stable in r²SCAN or might become so, and the hybrid hasn't tested any other charge. The valence-band top is the perfect cell's highest level, moved by r²SCAN's step from its k-point to the true top, and the gap of 1.3 eV is DD-RSH-CAM's by our DFT code. These values leave out spin–orbit coupling, which narrows the ground state's gap by 0.22 eV. DD-RSH-CAM's share of exact exchange falls from 100% at short range to 8% at long range, which is the inverse of the crystal's electronic permittivity, and is half way between at 0.4 Å. Our DFT code then ran each of VASP's DD-RSH-CAM supercells again, with its own PAW files, starting from VASP's spins, and sought no other spin. The hybrid's energies and forces, the potentials for its size corrections and the perfect cell's levels are all our DFT code's. VASP's runs give only the shapes and heights of the defect's orbitals, which decide whether a state counts, and the atoms' shares of the spin.", "As the Fermi level rises through the gap, the defect's charge goes from +1 to −1. (+1/−1) lies 0.51 eV above the valence-band top and 0.83 eV below the conduction-band bottom. It takes more than one electron at once (negative U), and there the charge 0 lies 0.48 eV higher by a hydrogen-like estimate.", "Counting from the valence-band top, the study from r²SCAN+rVV10's energies, in HSE06's gap of 1.3 eV, has (+1/−1) at 0.42 eV. That puts (+1/−1) 0.84 eV below HSE06's conduction-band bottom.", "At a charge of +1, it has 1 Sb at 1.74 Å and 1 In at 2.05 Å. At a charge of −1, it has 1 Al at 1.62 Å, and one Al atom has moved 0.9 Å towards it.", "The remaining notes are on the crystal's structure and ground state.", "The crystal lies 8 meV per atom above another structure of this formula, one from Alexandria in space group I-42d."]}, "run_times": {"this_property": ["Our DFT code, r²SCAN DFPT permittivity and Born charges with their ground state (4 atoms, 245 k-points, further k-points of its own for the field's response): 38 s on 4 vCPUs (Intel Xeon).", "Our DFT code, RPA@r²SCAN dielectric matrix at one q-point with its ground state (4 atoms, 4 k-points, 1,140 empty bands, 150 eV screening cutoff): 11 s on 16 vCPUs (AMD EPYC).", "Our DFT code, DD-RSH-CAM single point (4 atoms, 108 k-points): 45 s on 16 vCPUs (Intel Xeon).", "Our DFT code, DD-RSH-CAM's screened stand-in single point with band energies (4 atoms, 108 k-points, bands at 2 k-points): 31 s on 16 vCPUs (Intel Xeon).", "Our DFT code, r²SCAN single point, 2 runs (4 atoms): 3 s (294 k-points) and 6 s (72 k-points) on 4 vCPUs.", "Our DFT code, r²SCAN single point with band energies, 3 runs (4 atoms): from 4 s (245 k-points, bands at 4 k-points) to 13 s (72 k-points, bands at 66 k-points) on 4 vCPUs (Intel Xeon), summing to 27 s.", "Our DFT code, HSE06 single point with band energies (4 atoms, 108 k-points, bands at 2 k-points): 17 s on 16 vCPUs (AMD EPYC).", "Our DFT code, r²SCAN DFPT Γ-point phonons, permittivity and Born charges with their ground state (4 atoms, 245 k-points, further k-points of its own for the field's response): 78 s on 4 vCPUs (Intel Xeon Platinum 8488C).", "pydefect, finite-size charge corrections, 15 runs: 2 to 3 s each on 4 vCPUs (AMD EPYC), summing to 33 s.", "Our DFT code, DD-RSH-CAM single point of a supercell, 4 runs (1 k-point): from 4.4 min (49 atoms) to 18 min (49 atoms, spin-polarised) on 4 vCPUs (Intel Xeon), summing to 38 min.", "Its runs, timed or not, include those on the perfect crystal, and the semilocal search for the defect's structures."]}}